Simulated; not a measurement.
{"guest": "O", "face": "Rh(100)", "about": "O on the face and between the atoms under it. That bears on whether it gathers at the face of a growing film of Rh, or is buried in it.", "coverage": "3 O atoms in the cell, or 5.2 on each nm². One goes under the face while the others stay on their sites.", "method": "Plane-wave PAW DFT in VASP 6.6.1, with its usual datasets at 450 eV. rev-vdW-DF2 made the structures, from the proposals of the learned potential PET-MAD. RPBE, BEEF-vdW and r²SCAN+rVV10 are single points on those, with all lengths scaled to each one's own lattice. The face is an ideal one, in a small cell with no other defect, and energies are electronic unless they say otherwise. The slab is Rh48, 9.4 Å thick with its lowest 16 atoms held, in a cell of 0.58 nm² by 23 Å. Its k-mesh is 3×3 for structures and 5×5 for energies, which are extrapolated from a Gaussian smearing of 0.2 eV, and have a dipole correction. The slab's runs have no spin, and each state was tested for a magnet from one start in rev-vdW-DF2. Against rev-vdW-DF2's, lengths are +1.2% in RPBE, +1.2% in BEEF-vdW, -0.3% in r²SCAN+rVV10. A depth is measured from the surface that a ball of radius 4 Å traces as it rolls over the film's nuclei. An atom is on the face where that is negative, shallow down to 2.15 Å, and deep from there to 4.3 Å.", "search": "PET-MAD relaxed 64 layers on the lone atom's sites, and DFT 3 of them. The layer is the lowest whose atoms all stay apart and on the face. The atom that goes under is PET-MAD's most weakly bound, among those whose removal moves no other by over 0.9 Å, if there are any. PET-MAD relaxed 435 starts of that atom, on the face and under it, and found 60 minima that leave the other atoms on their sites. DFT relaxed the lowest few of each zone, and also started in up to three shallow holes where PET-MAD has no minimum. A zone's state is the lowest that ended there. Any structure in which whole planes of the film had slid was set aside, even if lower, since these values are for the unfaulted film. PET-MAD then tried 192 bands between near minima, and 96 pushes of the atom. A top is the highest saddle that DFT converged on the lowest route that was found between two states, and was followed down on both sides. A route may begin at any site on the face whose depth is less than −0.8 Å, since moves along the face are taken to be easier. A lower state or route may exist, and a hop this near the face needn't have the bulk's barrier. Last, as a test, each buried state with a film atom over 0.6 Å off its clean site was shaken at random, by about 0.08 Å an atom, and relaxed again. One such shake can miss an unstable state.", "known_errors": ["Our check against measurements, mostly quoted ones, had only lone atoms in pure metals, with no halogen and only two on a lattice site. It added the interstitials' zero-point energies. For the deepest H's energy against the enthalpy of solution in the bulk, in 14 cases (H), rev-vdW-DF2 was off by a mean 0.11 eV (24% of their mean size), and by 21% in the changes between them, which met our mark. The first figure is 42% in RPBE, 52% in BEEF-vdW and 23% in r²SCAN+rVV10. For the face's state against the deepest, beside the enthalpy of segregation, in 15 cases (C, S, Si and H), rev-vdW-DF2 was off by a mean 0.29 eV (23% of their mean size), and by 56% in the changes between them, which missed our mark. The first figure is 25% in RPBE, 25% in BEEF-vdW and 30% in r²SCAN+rVV10. Those on a lattice site were off by 0.70 eV (50%) and 0.75 eV (79%), against measurements that we had marked beforehand as weak.", "For the barriers against measured ones, most of which are of diffusion in the bulk and were set beside the inner hop's, in 15 cases (C, H, N and O), rev-vdW-DF2 was off by a mean 0.24 eV (18% of their mean size), and by 34% in the changes between them, which missed our mark. The first figure is 17% in RPBE, 19% in BEEF-vdW and 19% in r²SCAN+rVV10.", "In random samples, the differences between a case's states and tops moved by a mean 0.01 eV (1% of their mean size) and at most 0.10 eV, in 174 cases, with two more k-points each way in rev-vdW-DF2. Lone atoms' formation energies then moved by a mean 0.01 eV (1% of their mean size) and at most 0.14 eV, in 171 cases. The Bader charges' grid wasn't tested.", "Our DFT code, a second code with its own datasets, differed on the energies between states and tops by a mean 0.02 eV (1% of their mean size) and at most 0.14 eV, in 122 cases, and in r²SCAN+rVV10 by a mean 0.02 eV (1% of their mean size) and at most 0.15 eV, in 122 cases. It didn't repeat the formation energies.", "On lattice sites, a larger slab moved those differences in rev-vdW-DF2 by a mean 0.11 eV (13% of their mean size) and at most 0.53 eV, in 18 cases, and the formation energies by a mean 0.09 eV (5% of their mean size) and at most 0.59 eV, in 20 cases.", "Between the atoms, a larger slab moved those differences in rev-vdW-DF2 by a mean 0.08 eV (4% of their mean size) and at most 0.37 eV, in 9 cases, and the formation energies by a mean 0.05 eV (4% of their mean size) and at most 0.20 eV, in 9 cases.", "With three times the starts, on the same potential, 1 of 119 states and 1 of 15 tops were new or over 0.05 eV lower."], "states": {"on the face": {"mean_formation_energy_eV": {"from": "H2O less H2, in the gas", "rev-vdW-DF2": 0.33, "RPBE": 0.71, "BEEF-vdW": 0.54, "r²SCAN+rVV10": 0.32, "range": "0.39 eV, 82% of their mean size", "signs": "agree"}, "in_rev-vdW-DF2": {"depth_Å": -1.48, "height_over_the_clean_face's_outermost_atoms_Å": 1.33, "nearest_neighbours_Å": {"Rh": [1.88, 1.88]}, "nearest_other_guest_Å": 2.94, "bader_charge_e": -0.67, "largest_move_of_a_film_atom_Å": 0.12, "strain_energy_of_the_film_without_its_guests_on_the_structures_mesh_eV": 0.34, "wavenumbers_cm-1": "154 462 518", "it_and_its_neighbours_Å": "O 0.00 0.00 1.33; Rh 0.93 -1.07 0.09; Rh -1.07 0.93 0.09; O -2.08 -2.08 1.33; O 2.77 2.77 1.04"}}, "shallow": {"energy_over_that_on_the_face_eV": {"rev-vdW-DF2": 1.43, "RPBE": 1.48, "BEEF-vdW": 1.29, "r²SCAN+rVV10": 1.34, "range": "0.19 eV, 14% of their mean size", "signs": "agree"}, "in_rev-vdW-DF2": {"depth_Å": 0.34, "height_over_the_clean_face's_outermost_atoms_Å": -0.38, "nearest_neighbours_Å": {"Rh": [1.94, 1.94, 1.99, 2.06]}, "nearest_other_guest_Å": 3.89, "bader_charge_e": -0.85, "largest_move_of_a_film_atom_Å": 0.68, "strain_energy_of_the_film_without_its_guests_on_the_structures_mesh_eV": 2.1, "wavenumbers_cm-1": "384 521 582", "it_and_its_neighbours_Å": "O 0.00 0.00 -0.38; Rh 0.97 1.42 0.51; Rh -1.42 -0.96 0.52; Rh 1.00 -1.00 -1.79; Rh -1.01 1.01 -1.87; O -3.17 -1.48 1.33; O 1.48 3.17 1.33"}}, "deep": {"energy_over_that_on_the_face_eV": {"rev-vdW-DF2": 2.99, "RPBE": 2.98, "BEEF-vdW": 2.82, "r²SCAN+rVV10": 2.94, "range": "0.17 eV, 6% of their mean size", "signs": "agree"}, "in_rev-vdW-DF2": {"depth_Å": 2.55, "height_over_the_clean_face's_outermost_atoms_Å": -2.7, "nearest_neighbours_Å": {"Rh": [1.91, 1.92, 1.92, 1.92]}, "nearest_other_guest_Å": 4.13, "bader_charge_e": -0.81, "largest_move_of_a_film_atom_Å": 0.35, "strain_energy_of_the_film_without_its_guests_on_the_structures_mesh_eV": 1.99, "wavenumbers_cm-1": "576 580 603", "it_and_its_neighbours_Å": "O 0.00 0.00 -2.70; Rh -1.09 -1.08 -1.56; Rh 1.09 -1.10 -3.83; Rh -1.10 1.09 -3.83; Rh 1.08 1.08 -1.53; O 0.04 0.04 1.43; O -2.91 -2.91 1.17"}}}, "doubts": ["Some of these results are doubtful; see the notes after them."], "notes_on_the_results": {"doubts": ["The deep state isn't the lowest that was found. A structure with a further guest on another site lies 0.33 eV lower, in rev-vdW-DF2 on the structures' mesh, and such structures weren't sought for themselves.", "The top before the deep state has a minimum on its inner side that lies 0.13 eV under that side's state, so the barrier from there is that much higher."]}, "run_times": ["rev-vdW-DF2 single points on a crystal at several volumes in VASP (1 atoms): 361 s on 16 vCPUs (AMD EPYC).", "RPBE single points on a crystal at several volumes in VASP (1 atoms): 28 s on 16 vCPUs (Intel Xeon).", "BEEF-vdW single points on a crystal at several volumes in VASP (1 atoms): 242 s on 16 vCPUs (Intel Xeon).", "r²SCAN+rVV10 single points on a crystal at several volumes in VASP (1 atoms): 82 s on 16 vCPUs (AMD EPYC).", "a search with the learned potential PET-MAD, 11 runs (48 to 51 atoms): 10 to 2,379 s each on 16 vCPUs (AMD EPYC, Intel Xeon).", "rev-vdW-DF2 relaxation of a slab in VASP, with the learned potential PET-MAD choosing the steps, 25 runs (48 to 51 atoms): 665 to 2,391 s each on 16 vCPUs (AMD EPYC, Intel Xeon).", "rev-vdW-DF2 single point on a slab in VASP, with Bader's charges by critic2, 11 runs (48 to 51 atoms): 913 to 1,766 s each on 16 vCPUs (AMD EPYC, Intel Xeon).", "RPBE, BEEF-vdW and r²SCAN+rVV10 single points on a slab in VASP, 8 runs (48 to 51 atoms): 3,967 to 6,749 s each on 16 vCPUs (AMD EPYC, Intel Xeon).", "rev-vdW-DF2 test for spin in VASP (48 atoms): 4,755 s on 16 vCPUs (AMD EPYC).", "rev-vdW-DF2 test for spin, force constants of a guest, and single point without it in VASP, 7 runs (51 atoms): 2,096 to 4,337 s each on 16 vCPUs (AMD EPYC, Intel Xeon).", "rev-vdW-DF2 search for a saddle in VASP, with the learned potential PET-MAD choosing the steps, 13 runs (51 atoms): 738 to 3,262 s each on 16 vCPUs (AMD EPYC, Intel Xeon).", "rev-vdW-DF2 band between two minima in VASP, with the learned potential PET-MAD choosing the steps, 3 runs (51 atoms): 2,719 to 29,058 s each on 32 vCPUs (AMD EPYC).", "rev-vdW-DF2 relaxations from a saddle's two sides in VASP, with the learned potential PET-MAD choosing the steps, 4 runs (51 atoms): 1,693 to 5,145 s each on 16 vCPUs (AMD EPYC, Intel Xeon).", "rev-vdW-DF2 relaxation of a molecule, and its single points in four functionals, in VASP, 2 runs (2 to 3 atoms): 132 to 209 s each on 16 vCPUs (AMD EPYC)."]}